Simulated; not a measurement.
{"formula": "LiMoO2", "space_group": "R-3m", "property": "refractive index and optical absorption", "method": {"name": "r²SCAN+U by independent particles, moved to HSE06's gap, without excitons, local fields, phonons or spin–orbit coupling", "program": "dft", "known_error": "We have no test on magnets, and in our tests on 54 other crystals with direct gaps over 1.2 eV, it missed the refractive index measured below the gap by 3% on average."}, "notes": ["In a magnet one shift for all transitions is crude, and those within an ion's own shell, which colour many such crystals, are missing. Its magnetic order, with its orbitals, has less symmetry than the given structure, and so adds to any difference between polarisations. Domains, or warmth, would average that part out.", "The onsets share the error of HSE06's gap. In our one test on a magnet of a 4d or 5d metal HSE06's gap was about 2 eV wider than the measured one, and in 44 magnetic insulators of 3d metals it missed by 0.7 eV on average.", "The remaining notes are on the crystal's structure and ground state.", "The gap in r²SCAN+U may be too narrow, but a U on Mo or W can also open a gap in a crystal that is really a metal.", "r²SCAN+U can choose the wrong magnetic order, or give one to a crystal that really has none."], "caution": "Some of these results are doubtful; see the notes after them.", "structure": {"cell": {"a": 3.057, "c": 15.054}, "sites": [["Li", "3a", 0, 0, 0], ["Mo", "3b", 0, 0, 0.5], ["O", "6c", 0, 0, 0.2474]], "relaxed_in": "r²SCAN+U (U = 2.7 eV on Mo)", "starting_structure": "a calculated one from the Materials Project"}, "values": {"refractive_index_at_long_wavelengths": 2.3, "electronic_permittivity": 5.29, "refractive_index_at_589_nm": 2.42, "refractive_index_at_589_nm_by_polarisation": {"across c": 2.53, "along c": 2.17}, "birefringence_at_long_wavelengths": 0.273, "birefringence_at_589_nm": 0.365, "abbe_number": 12, "onset_of_direct_absorption_at_1_per_μm_eV": 2.99, "onset_above_band_gap_eV": 0.16, "onset_of_direct_absorption_at_10_per_μm_eV": 3.33, "direct_absorption_at_589_nm_per_μm": 0, "efficiency_of_an_ideal_solar_cell_0.5_μm_thick_by_direct_absorption_percent": 4.3}, "ground_state": {"method": "r²SCAN+U", "program": "dft", "energy_above_hull_meV_per_atom": 0, "magnetic_order": "antiferromagnetic"}, "notes_on_the_results": {"notes": ["Every transition is moved down by 0.58 eV, which makes the least direct gap 2.98 eV, as in HSE06. The band gap in HSE06 is 2.83 eV, and without phonons nothing is absorbed between the two.", "The transition across r²SCAN+U's least direct gap is weak: its Kane energy 2|p|²/m is 0.17 eV, as a mean over polarisations (0.24 across c and 0.04 along c). No transition at that point up to 3.0 eV higher has a mean Kane energy of 1 eV.", "Some polarisation reaches 1 per μm at 2.98 eV, and at 3.53 eV all of them do, a spread of 0.54 eV. By axis, it is first reached at 2.99 eV across c and 3.48 eV along c.", "Up to 10 eV, the mean ε₂, smoothed, has peaks of 4.1 at 3.9 eV and 8.3 at 7.2 eV.", "Sunlight (AM1.5G) offers 2.9 mA/cm² above the band gap of 2.83 eV, of which a film 500 nm thick on a mirror, with no reflection at its front, absorbs 1.9 by direct transitions. With only the radiative loss of a perfect absorber with that gap, a film's efficiency would be 4.3%.", "The order of its spins splits polarisations that the given structure makes alike, so the spread of the onsets is unsure, and the birefringence may owe something to that order.", "HSE06 can hold up moments and open a false gap in a compound of a 4d or 5d metal that is really a metal, as many ruthenates and molybdates are.", "The remaining notes are on the crystal's structure and ground state.", "The lowest calculated mixture of competing phases rests on the fitted energy of Mo, with which that metal's compounds are usually off by 0.1 eV for each of its atoms, and seldom by over 0.3. Alloys and other metal-rich compounds of Mo are left out in r²SCAN+U, and one of them might lower the mixture.", "In its magnetic order, a distortion strains the crystal by up to 1.1% and shifts atoms by up to 0.08 Å, which is averaged out in the structure that is given.", "A U works against bonds between atoms of Mo or W, and favours moments in their place: in our tests with r²SCAN, it removed the pairs of MoO₂'s measured structure, and took the real La₂Mo₂O₇ from 9 to 67 meV per atom above the hull. Here such atoms have moments and lie near enough to bond, so those moments, the structure and any gap may be false, and the crystal may seem more stable than it is."]}, "run_times": {"this_property": ["HSE06 single point with band energies (16 atoms, 36 k-points, bands at 9 k-points, spin-polarised): 25 s on 16 vCPUs (AMD EPYC).", "PBEsol+U single point (16 atoms, 20 k-points, spin-polarised): 4 s on 4 vCPUs (AMD EPYC).", "HSE06 single point (16 atoms, 36 k-points, spin-polarised): 61 s on 16 vCPUs (AMD EPYC).", "r²SCAN+U single point with independent-particle optics, 2 runs (16 atoms, 216 k-points, spin-polarised): 25 s (1 k-point for the optics, 45 empty bands) and 11 min (60 empty bands) on 16 vCPUs (AMD EPYC).", "Together these used 3.4 vCPU-hours."]}}